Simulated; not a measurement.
{"formula": "SrCaAgBi", "space_group": "F-43m", "property": "phonon spectrum", "method": {"name": "harmonic phonons by finite displacements in r²SCAN+rVV10", "program": "The DFT code for the forces and phonopy 4.13 for the interpolation, with our own scripts for the force constants and sums", "known_error": "In our tests on crystals that r²SCAN makes metals without moments, the entropy at 298 K was typically 2% from the measured one and at worst 13% too low (13 crystals), the highest optical frequency at Γ, without any longitudinal shift, typically 4% and at worst 14% (14), and the zone's boundary wasn't tested."}, "notes": ["The force constants are from frozen waves at 3 distinct wavevectors, on a superlattice that is at least 11 Å across.", "The band gap in r²SCAN+rVV10 is too small for Born charges, so the LO–TO splitting is left out near Γ, and the top of each band of modes may be too low. So may the highest frequency, and any gap between the bands may be too wide or not be real.", "The sums over the modes are given whether or not the crystal survives to each temperature, and leave out anharmonicity and thermal expansion.", "The k-points can move a metal's low modes far: in our tests a denser mesh raised one by half in one metal, and made a large imaginary one real in another.", "An instability that the Fermi surface causes between the calculated wavevectors could be missed, as could a weak one to a uniform strain.", "The Debye temperature is that of a Debye spectrum with the same mean frequency, and can lie far from the usual one, which rests on the sound waves.", "The dispersion's lines are in the reciprocal axes of the conventional cell, and run from Γ up to the wave that doubles the primitive cell. A point with * is interpolated, which is least sure for the lowest branches, and can make a real mode imaginary. Without the LO–TO splitting, its longitudinal modes may be too low at ζ = 0, and any interpolated point is less sure.", "The vibrations are calculated without spin–orbit coupling, which can shift them with such heavy atoms.", "The remaining notes are on the crystal's structure and ground state.", "The ground state's two gaps alone don't show whether spin–orbit coupling has inverted the bands."], "caution": "Some of these results are doubtful; see the notes after them.", "structure": {"cell": {"a": 7.789}, "sites": [["Sr", "4a", 0, 0, 0], ["Ca", "4b", 0.5, 0.5, 0.5], ["Ag", "4c", 0.25, 0.25, 0.25], ["Bi", "4d", 0.75, 0.75, 0.75]], "relaxed_in": "r²SCAN+rVV10", "starting_structure": "a calculated one from the Alexandria database"}, "values": {"has_imaginary_modes": false, "highest_frequency_cm-1": 176, "optical_frequencies_at_gamma_cm-1": [58, 58, 58, 113, 113, 113, 147, 147, 147], "frequencies_at_zone_boundary_cm-1": {"X": [36, 36, 56, 56, 56, 74, 83, 95, 95, 153, 153, 176], "L": [42, 42, 51, 56, 56, 73, 112, 115, 115, 137, 143, 143]}, "dispersion_cm-1": {"(ζ, 0, 0)": {"ζ = 0": [0, 0, 0, 58, 58, 58, 113, 113, 113, 147, 147, 147], "ζ = 1/4*": [17, 17, 34, 56, 56, 58, 111, 111, 117, 143, 147, 147], "ζ = 1/2*": [32, 32, 52, 52, 52, 64, 105, 105, 111, 149, 149, 150], "ζ = 3/4*": [38, 38, 53, 53, 55, 71, 93, 98, 98, 151, 151, 168], "ζ = 1": [36, 36, 56, 56, 56, 74, 83, 95, 95, 153, 153, 176]}, "(ζ, ζ, 0)": {"ζ = 0": [0, 0, 0, 58, 58, 58, 113, 113, 113, 147, 147, 147], "ζ = 1/4*": [24, 27, 43, 55, 57, 58, 108, 113, 118, 142, 144, 148], "ζ = 1/2*": [38, 43, 48, 53, 58, 68, 96, 114, 117, 140, 144, 155], "ζ = 3/4*": [39, 48, 54, 55, 57, 65, 86, 100, 108, 147, 151, 168], "ζ = 1": [36, 36, 56, 56, 56, 74, 83, 95, 95, 153, 153, 176]}, "(ζ, ζ, ζ)": {"ζ = 0": [0, 0, 0, 58, 58, 58, 113, 113, 113, 147, 147, 147], "ζ = 1/8*": [17, 17, 29, 57, 57, 57, 112, 114, 114, 145, 145, 146], "ζ = 1/4*": [31, 31, 48, 56, 56, 59, 110, 116, 116, 143, 143, 144], "ζ = 3/8*": [40, 40, 51, 56, 56, 69, 110, 115, 115, 140, 142, 142], "ζ = 1/2": [42, 42, 51, 56, 56, 73, 112, 115, 115, 137, 143, 143]}}, "density_of_states": {"bin_width_cm-1": 10, "percent_of_modes": [0, 0, 1, 6, 12, 23, 7, 1, 2, 6, 8, 9, 0, 2, 13, 7, 2, 1]}, "mean_frequency_cm-1": 89, "mean_frequency_by_element_cm-1": {"Sr": 105, "Ca": 135, "Ag": 52, "Bi": 66}, "debye_temperature_of_the_mean_frequency_K": 171, "widest_gap_cm-1": 17, "branch_groups": [{"branches": 6, "range_cm-1": [0, 74], "kinetic_energy_percent": {"Ag": 48, "Bi": 41}}, {"branches": 3, "range_cm-1": [83, 120], "kinetic_energy_percent": {"Sr": 66, "Ca": 20, "Bi": 11}}, {"branches": 3, "range_cm-1": [137, 176], "kinetic_energy_percent": {"Ca": 75, "Sr": 19}}], "zero_point_energy_meV_per_atom": 16.6, "vibrational_free_energy_meV_per_atom": {"50 K": 15, "100 K": 5, "200 K": -28, "298 K": -74, "600 K": -258, "1000 K": -562}, "vibrational_entropy_J_per_K_mol_atoms": {"50 K": 10.9, "100 K": 23.7, "200 K": 39.6, "298 K": 49.3, "600 K": 66.5, "1000 K": 79.2}, "isochoric_heat_capacity_J_per_K_mol_atoms": {"50 K": 15.1, "100 K": 21.4, "200 K": 23.9, "298 K": 24.5, "600 K": 24.8, "1000 K": 24.9}, "isochoric_specific_heat_at_298_K_J_per_g_K": 0.22, "mean_on_site_force_constant_N_per_m": {"Sr": 62, "Ca": 45, "Ag": 18, "Bi": 64}, "rms_displacement_along_one_axis_at_298_K_Å": {"Sr": 0.12, "Ca": 0.124, "Ag": 0.172, "Bi": 0.115}, "rms_displacement_along_one_axis_at_0_K_Å": {"Sr": 0.047, "Ca": 0.059, "Ag": 0.057, "Bi": 0.038}}, "ground_state": {"method": "r²SCAN+rVV10", "program": "dft", "energy_above_hull_meV_per_atom": 102, "magnetic_order": "none"}, "notes_on_the_results": {"notes": ["With so small a gap the electrons are smeared by 0.15 eV, as a metal's are, which can put some of them across it.", "The zone's boundary is listed only where a wave doubles the cell. The softest mode there has 57% of its kinetic energy on Bi, 24% on Ag and 16% on Sr, and moves the atoms mostly across the wavevector. Bi moves furthest.", "It's calculated as a metal, without LO–TO splitting, so if the real crystal has a gap, the top of each band of modes may be too low.", "The remaining notes are on the crystal's structure and ground state.", "In r²SCAN+rVV10, a gap as narrow as this crystal's is often half the real one, or less."]}, "run_times": {"this_property": ["r²SCAN+rVV10 single point (4 atoms, 12×12×12 k-mesh): 15 s on 4 vCPUs (AMD EPYC).", "r²SCAN+rVV10 single point, 10 runs: from 32 s (4 atoms, 12×12×12 k-mesh) to 67 s (8 atoms, 864 k-points) on 16 vCPUs (AMD EPYC), summing to 7.8 min.", "phonopy, phonon spectrum and thermal properties from given force constants (4 atoms): 2 s on 4 vCPUs (AMD EPYC).", "phonopy, phonon density of states from given force constants (4 atoms): 1 s on 4 vCPUs (AMD EPYC).", "phonopy, phonon dispersion from given force constants (4 atoms): 1 s on 4 vCPUs (AMD EPYC).", "Together these used 2.1 vCPU-hours."]}}